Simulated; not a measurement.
{"formula": "CsK3Mg2Sn2", "space_group": "Pm", "property": "spin–orbit splittings at the band edges", "method": {"name": "r²SCAN with spin–orbit coupling", "program": "dft", "known_error": "In our tests on 11 semiconductors with no atom heavier than tellurium, r²SCAN's split-off energies were typically 5% under the measured ones (in Carrier and Wei, arXiv:cond-mat/0403409), while its gaps are usually too narrow, and its spin splittings have had only one test against measurement (Sakano et al., arXiv:1205.3005)."}, "notes": ["The bands, and so the gap, were made self-consistent with spin–orbit coupling, with no atom moved.", "Coordinates of k are in the reciprocal axes of the conventional cell."], "caution": "The crystal's structure or ground state is in some doubt; see the notes after the results.", "structure": {"cell": {"a": 7.044, "b": 6.577, "c": 7.396, "beta": 103.95}, "sites": [["Cs", "1a", 0, 0, 0], ["K", "1a", 0.3484, 0, 0.6696], ["K", "1b", 0.086, 0.5, 0.3888], ["K", "1b", 0.7385, 0.5, 0.7181], ["Mg", "2c", 0.5481, 0.2507, 0.1969], ["Sn", "1a", 0.785, 0, 0.4605], ["Sn", "1b", 0.3062, 0.5, 0.9352]], "relaxed_in": "r²SCAN", "starting_structure": "a calculated one from the Open Quantum Materials Database"}, "values": {"r²SCAN_gap_without_the_coupling_eV": 0.39, "r²SCAN_gap_with_the_coupling_eV": 0.39, "valence_top_at": "near k = (0.42, 0, −0.54)", "conduction_bottom_at": "near k = (0, 0.01, 0)", "valence_spin_splitting_meV": 1, "valence_spin_splitting_coefficient_α_eV_Å": "under 0.05", "conduction_spin_splitting_meV": 8, "conduction_spin_splitting_coefficient_α_eV_Å": 0.39}, "ground_state": {"method": "r²SCAN", "program": "dft", "energy_above_hull_meV_per_atom": 12, "magnetic_order": "none"}, "notes_on_the_results": {"notes": ["Without the coupling, neither edge is a threefold level that lies clear of the other bands, so no split-off energy is given.", "Spins at the valence edge: the band's two branches lie 1.4 meV apart. The edge lies 0.092 Å⁻¹ from the zone-boundary point k = (0.5, 0, −0.5), where time reversal makes them meet, and 1.1 meV higher than the band there. Near that point they have no splitting that is linear in k, or one with a coefficient under 0.05 eV Å. The fit gives about 0.035, which is too small to be resolved here.", "Spins at the conduction edge: the band's two branches lie 7.7 meV apart. The edge lies 0.010 Å⁻¹ from Γ, where time reversal makes them meet, and 1.5 meV lower than the band there. Near Γ they part by 2αk, with a linear coefficient α of 0.39 eV Å along [0 1 0], 0.28 roughly along [2 0 −1], and next to nothing at right angles to both. The spins circle round the point at right angles to k, in Rashba's pattern. Their component along any one axis makes up at most 67% of their squared length, with each direction of k weighted by its splitting squared. Rashba's pattern makes up 97% of the spins' squared length, with the same weights.", "The remaining notes are on the crystal's structure and ground state.", "In r²SCAN, a gap as narrow as this crystal's is often half the real one, or less."]}, "run_times": {"this_property": ["r²SCAN+SOC single point with band energies (8 atoms, 40 k-points, with a search for the band edges over many further k-points): 39 s on 16 vCPUs (Intel Xeon)."]}}